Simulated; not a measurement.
{"material": "amorphous Ca₀.₈Si₀.₂O₁.₂ on monolayer WSe₂", "family": "amorphous insulators on monolayer channels", "design": {"channel": "WSe2", "host": "Ca", "guest": "Si", "share": 0.2, "nitrogen": 0}, "what": "one periodic stack of amorphous Ca₀.₈Si₀.₂O₁.₂ and monolayer WSe₂, with two interfaces", "formula": "Ca48W12H8O76Se24Si12", "method": "A stack is periodic, with one perfect trigonal prismatic sheet of 12 formula units between the two faces of a film of the insulator. The film was melted and quenched alone by the learned potential PET-MAD, with every mass set to 25 u, and four hydrogens on each face, which extra anions balance (two H₂O in an oxide). Restraints kept it within 21 Å, the anions apart, and each hydrogen on an anion near its face. That potential, with D3's dispersion, laid the sheet on the film and set the stack's height. Then r²SCAN+rVV10 relaxed its atoms for up to about eight steps at Γ, and r²SCAN at one other k-point lined up the sheet and the film's middle by the potentials at their atoms. The insulator's edges are medians over 6 cells of the glass alone, which PET-MAD quenched and r²SCAN relaxed. They are from PBE0 with 1/ε∞ of exact exchange, in one snapshot of PET-MAD's zero-point and 300 K vibrations. The sheet is cut from the 2H crystal, as r²SCAN+rVV10 relaxes that. Its edges are the free sheet's in HSE06, each moved as spin–orbit coupling moves r²SCAN's. The code is our DFT code, but for the crystal, the spin–orbit shifts and the glass's ε∞, which are VASP's.", "check_against_measurements": {"summary": "This method failed its check, against 20 barriers for holes by photoemission on MoS₂ and WS₂ of one or more layers. A change of insulator was 1.31 eV off (root mean square), where 0.5 was allowed and predicting no change gives 1.28. The values were 1.0 eV off, and the worst, one each of TiO₂ and ZnO, 2.5 eV. Three changes of channel on silica were 0.95 eV off, against 0.57. Six conduction edges by internal photoemission were from 0.4 eV too low to 1.4 eV too high. These figures are from before hydrogen was tethered to the anions in the melt. The channel's gap, which the barrier for electrons subtracts, is unchecked, as are the density, the permittivity and the bonds.", "properties": {}}, "caveats": ["The barriers rest on the dipoles of the film's faces, which the potential and the assumed amount of hydrogen set, and the standard errors leave that out. The potential feels no long-range field, and nothing keeps a film unpolarised. So a stack's barriers are for the film's middle, between faces whose own can differ by 2 eV. An insulator that is grown on a sheet may meet it quite differently, and its screening of the sheet's gap isn't included.", "A stack has a gap if r²SCAN gives it over 0.3 eV at its one k-point. The others are averaged in, and the mean is unsound if they are the majority.", "By our own rule, a cell is partly crystallised if its cations' strongest Bragg peak is over half a perfect crystal's. Glassy ones have 0.15 to 0.4 of it, and some lie between.", "The hybrid's gaps of these glasses can miss those of real films by about 2 eV either way. Silica's is 9.9 eV against a measured 8.9 (Afanas'ev and Stesmans, 2000).", "The quick quench leaves defects in some films, such as molecules of water, or silicon with under four anions."], "this_stack": {"electron_barrier_ev": 2.554, "hole_barrier_ev": 1.6, "r2scan_gap_at_one_k_point_ev": 1.569}, "mean_of_all_stacks": {"electron_barrier_ev": 2.798, "hole_barrier_ev": 1.356, "percent_with_a_gap": 100.0}, "partly_crystallised": false, "strongest_bragg_peak_of_the_cations": 0.227, "closest_pair_across_without_hydrogen": {"atoms": "Se–O", "angstrom": 2.98}, "hydrogens_on_no_anion": 0, "oxygens_with_two_or_more_hydrogens": 0, "silicons_with_under_four_anions": 0, "quench_ps": 15.6, "structure_from_learned_potential": {"lattice_angstrom": [[11.424, 0.0, 0.0], [-5.712, 9.894, 0.0], [0.0, 0.0, 26.163]], "sites_fractional": [["W", 0.1675, 0.6597, 0.0625], ["Se", 0.8349, 0.3262, 0.9989], ["Se", 0.8324, 0.3264, 0.1261], ["W", 0.3318, 0.9907, 0.0621], ["Se", 0.0009, 0.6593, 0.9988], ["Se", 0.9997, 0.6586, 0.126], ["W", 0.1679, 0.1569, 0.0627], ["Se", 0.8352, 0.8274, 0.9981], ["Se", 0.8333, 0.825, 0.1262], ["W", 0.334, 0.4927, 0.0618], ["Se", 0.0012, 0.1581, 0.0016], ["Se", 0.0005, 0.1588, 0.1262], ["W", 0.5, 0.8274, 0.0618], ["Se", 0.1658, 0.4913, 0.9991], ["Se", 0.1682, 0.493, 0.1262], ["W", 0.5003, 0.326, 0.0608], ["Se", 0.1662, 0.9914, 0.9984], ["Se", 0.1671, 0.9913, 0.1266], ["W", 0.6683, 0.6611, 0.0614], ["Se", 0.3322, 0.3249, 0.9981], ["Se", 0.3347, 0.3243, 0.1244], ["W", 0.8324, 0.9909, 0.063], ["Se", 0.5002, 0.6599, 0.9982], ["Se", 0.5021, 0.6617, 0.1244], ["W", 0.6673, 0.1598, 0.0621], ["Se", 0.3326, 0.825, 0.9982], ["Se", 0.3342, 0.8266, 0.1262], ["W", 0.8337, 0.4927, 0.0619], ["Se", 0.4993, 0.1571, 0.9986], ["Se", 0.4995, 0.16, 0.1243], ["W", 0.0004, 0.8261, 0.0625], ["Se", 0.6681, 0.4936, 0.9979], ["Se", 0.6658, 0.493, 0.1243], ["W", 0.0, 0.3266, 0.0632], ["Se", 0.6686, 0.9938, 0.9986], ["Se", 0.666, 0.9934, 0.1261], ["O", 0.7687, 0.7154, 0.4036], ["O", 0.4197, 0.941, 0.3263], ["O", 0.857, 0.4084, 0.3345], ["O", 0.9808, 0.0945, 0.781], ["O", 0.065, 0.5556, 0.401], ["O", 0.2234, 0.7375, 0.7584], ["Ca", 0.4997, 0.4878, 0.3856], ["Ca", 0.0465, 0.2918, 0.8228], ["Ca", 0.8192, 0.6114, 0.4962], ["O", 0.9961, 0.9329, 0.308], ["O", 0.2835, 0.4047, 0.4519], ["Si", 0.2566, 0.4615, 0.5059], ["Ca", 0.3206, 0.4009, 0.6392], ["Si", 0.7413, 0.6054, 0.633], ["Si", 0.9255, 0.9364, 0.7648], ["Ca", 0.7386, 0.037, 0.4753], ["O", 0.1293, 0.6833, 0.6529], ["O", 0.4943, 0.0725, 0.6133], ["O", 0.3678, 0.1645, 0.5311], ["Ca", 0.9928, 0.8905, 0.4048], ["Ca", 0.1345, 0.6902, 0.4739], ["O", 0.1484, 0.8661, 0.3563], ["Ca", 0.7321, 0.1695, 0.8716], ["Ca", 0.7607, 0.0762, 0.7523], ["Ca", 0.4523, 0.6293, 0.2874], ["Ca", 0.2385, 0.729, 0.3471], ["O", 0.6095, 0.6058, 0.6571], ["O", 0.1354, 0.1559, 0.6454], ["O", 0.0402, 0.2342, 0.3365], ["Ca", 0.7291, 0.2285, 0.2813], ["O", 0.9888, 0.5607, 0.5413], ["O", 0.1173, 0.4204, 0.6377], ["O", 0.8858, 0.7196, 0.6572], ["Ca", 0.5623, 0.6992, 0.5678], ["Si", 0.9086, 0.1693, 0.3727], ["O", 0.7926, 0.8294, 0.4974], ["O", 0.1345, 0.1574, 0.2463], ["O", 0.8601, 0.8185, 0.8081], ["O", 0.6843, 0.8409, 0.2841], ["O", 0.493, 0.0688, 0.2404], ["O", 0.6482, 0.8586, 0.4247], ["O", 0.7573, 0.2538, 0.7074], ["Ca", 0.2192, 0.1837, 0.7365], ["O", 0.9261, 0.0814, 0.5231], ["Ca", 0.4994, 0.3193, 0.8267], ["Ca", 0.1797, 0.9718, 0.5018], ["O", 0.6581, 0.382, 0.509], ["O", 0.6459, 0.9826, 0.8256], ["Ca", 0.1915, 0.544, 0.7112], ["O", 0.4881, 0.7175, 0.7734], ["Ca", 0.9499, 0.9414, 0.6564], ["O", 0.9133, 0.0639, 0.4123], ["Ca", 0.6521, 0.7831, 0.8287], ["O", 0.3852, 0.1508, 0.3138], ["Ca", 0.1466, 0.3573, 0.2547], ["Ca", 0.4601, 0.3582, 0.2691], ["O", 0.2749, 0.6104, 0.5022], ["O", 0.7234, 0.4251, 0.7707], ["O", 0.9404, 0.2324, 0.8954], ["Si", 0.8773, 0.9316, 0.5462], ["O", 0.3205, 0.3808, 0.3305], ["Ca", 0.908, 0.4182, 0.6452], ["Ca", 0.4383, 0.7644, 0.4548], ["O", 0.8171, 0.2409, 0.5863], ["Ca", 0.2004, 0.6, 0.5873], ["O", 0.0485, 0.9343, 0.7331], ["O", 0.2785, 0.7548, 0.854], ["Si", 0.3772, 0.0206, 0.2858], ["O", 0.567, 0.6183, 0.4695], ["O", 0.9641, 0.4847, 0.7287], ["Ca", 0.0191, 0.2282, 0.5956], ["Si", 0.158, 0.6516, 0.8114], ["Ca", 0.0256, 0.7135, 0.7233], ["O", 0.6439, 0.1687, 0.4626], ["O", 0.7723, 0.1053, 0.3393], ["O", 0.635, 0.3318, 0.2351], ["Ca", 0.5477, 0.4218, 0.7124], ["O", 0.8019, 0.9087, 0.7233], ["Ca", 0.352, 0.8532, 0.6457], ["Ca", 0.6646, 0.0276, 0.6069], ["Si", 0.6507, 0.3114, 0.4539], ["O", 0.3703, 0.472, 0.2254], ["O", 0.8076, 0.4284, 0.4338], ["Ca", 0.4438, 0.0023, 0.5264], ["O", 0.1842, 0.5544, 0.2927], ["Ca", 0.5945, 0.2952, 0.5896], ["O", 0.8467, 0.2827, 0.7995], ["O", 0.2617, 0.2839, 0.8299], ["O", 0.3315, 0.8886, 0.4521], ["Si", 0.0837, 0.856, 0.2998], ["Ca", 0.4436, 0.8796, 0.7855], ["Ca", 0.3745, 0.5111, 0.8021], ["O", 0.1884, 0.0878, 0.4254], ["Ca", 0.1893, 0.1569, 0.3357], ["O", 0.918, 0.2765, 0.2438], ["Ca", 0.9846, 0.5107, 0.2638], ["O", 0.4121, 0.6994, 0.6294], ["O", 0.0109, 0.929, 0.5651], ["O", 0.4004, 0.6767, 0.3708], ["O", 0.0994, 0.3561, 0.5207], ["O", 0.5436, 0.9562, 0.705], ["O", 0.9272, 0.2954, 0.4114], ["Ca", 0.8019, 0.5952, 0.8303], ["Ca", 0.5933, 0.8956, 0.3457], ["O", 0.5816, 0.5463, 0.8299], ["O", 0.0146, 0.638, 0.8226], ["O", 0.782, 0.909, 0.596], ["O", 0.1713, 0.516, 0.8067], ["Ca", 0.8898, 0.0501, 0.2669], ["O", 0.2423, 0.8702, 0.5672], ["Si", 0.8239, 0.3677, 0.7539], ["O", 0.3279, 0.4205, 0.7241], ["Ca", 0.2046, 0.4581, 0.371], ["Ca", 0.0898, 0.1919, 0.4626], ["Ca", 0.571, 0.7618, 0.6964], ["O", 0.5298, 0.3085, 0.4211], ["Ca", 0.7813, 0.719, 0.3087], ["O", 0.3575, 0.4624, 0.5504], ["Ca", 0.3668, 0.0589, 0.3995], ["Ca", 0.445, 0.3628, 0.4972], ["O", 0.4254, 0.2056, 0.7544], ["O", 0.74, 0.6302, 0.572], ["O", 0.6294, 0.2937, 0.8843], ["O", 0.5865, 0.5451, 0.31], ["Ca", 0.0265, 0.7385, 0.5895], ["O", 0.0118, 0.7836, 0.4712], ["O", 0.4401, 0.2851, 0.6456], ["O", 0.5719, 0.9025, 0.5297], ["O", 0.7292, 0.4594, 0.6454], ["Ca", 0.8955, 0.3561, 0.5145], ["O", 0.981, 0.7046, 0.2812], ["Ca", 0.5323, 0.1511, 0.6967], ["Si", 0.6931, 0.7547, 0.4464], ["O", 0.222, 0.928, 0.2625], ["Si", 0.9151, 0.43, 0.3907], ["Ca", 0.2823, 0.0975, 0.6082], ["H", 0.1518, 0.0986, 0.2254], ["H", 0.6712, 0.3818, 0.204], ["H", 0.3942, 0.5055, 0.1912], ["H", 0.5262, 0.1605, 0.2262], ["H", 0.6087, 0.3023, 0.9193], ["H", 0.2521, 0.7515, 0.889], ["H", 0.2191, 0.209, 0.8531], ["H", 0.9712, 0.2009, 0.9234]]}, "structure_after_r2scan": {"lattice_angstrom": [[11.424, 0.0, 0.0], [-5.712, 9.894, 0.0], [0.0, 0.0, 26.163]], "sites_fractional": [["W", 0.2094, 0.6794, 0.057], ["Se", 0.8765, 0.3465, 0.9925], ["Se", 0.8753, 0.3458, 0.1213], ["W", 0.3747, 0.0109, 0.0572], ["Se", 0.0429, 0.6798, 0.9931], ["Se", 0.0423, 0.6786, 0.121], ["W", 0.2093, 0.1787, 0.0574], ["Se", 0.8765, 0.8469, 0.9931], ["Se", 0.8759, 0.8465, 0.1212], ["W", 0.3755, 0.5114, 0.0569], ["Se", 0.0446, 0.18, 0.9937], ["Se", 0.0426, 0.18, 0.1214], ["W", 0.5416, 0.846, 0.0571], ["Se", 0.2087, 0.512, 0.9931], ["Se", 0.2079, 0.512, 0.1206], ["W", 0.5428, 0.3457, 0.0561], ["Se", 0.2084, 0.012, 0.9933], ["Se", 0.209, 0.012, 0.1215], ["W", 0.7096, 0.6807, 0.0569], ["Se", 0.375, 0.345, 0.9927], ["Se", 0.3774, 0.3441, 0.1203], ["W", 0.8767, 0.0135, 0.0571], ["Se", 0.5418, 0.6793, 0.9932], ["Se", 0.5427, 0.6798, 0.1206], ["W", 0.7104, 0.1802, 0.0567], ["Se", 0.3754, 0.8454, 0.993], ["Se", 0.3754, 0.8455, 0.1214], ["W", 0.8762, 0.512, 0.0567], ["Se", 0.5412, 0.1766, 0.9932], ["Se", 0.5427, 0.1793, 0.1199], ["W", 0.0421, 0.8459, 0.0573], ["Se", 0.7105, 0.5146, 0.993], ["Se", 0.7092, 0.5128, 0.12], ["W", 0.0412, 0.3453, 0.0569], ["Se", 0.709, 0.0119, 0.9933], ["Se", 0.7093, 0.0134, 0.121], ["O", 0.7574, 0.7123, 0.4043], ["O", 0.4106, 0.9414, 0.3252], ["O", 0.8541, 0.4176, 0.3371], ["O", 0.9705, 0.0823, 0.7841], ["O", 0.0603, 0.5579, 0.4055], ["O", 0.2037, 0.7224, 0.7635], ["Ca", 0.4922, 0.4939, 0.386], ["Ca", 0.0321, 0.2753, 0.8265], ["Ca", 0.8106, 0.6091, 0.4994], ["O", 0.9876, 0.9354, 0.309], ["O", 0.2748, 0.4023, 0.4527], ["Si", 0.247, 0.4564, 0.5073], ["Ca", 0.3081, 0.3901, 0.6422], ["Si", 0.7284, 0.5953, 0.6357], ["Si", 0.9145, 0.9232, 0.769], ["Ca", 0.733, 0.0354, 0.4791], ["O", 0.1259, 0.6826, 0.6559], ["O", 0.4806, 0.0661, 0.6138], ["O", 0.3549, 0.1592, 0.5332], ["Ca", 0.9835, 0.8848, 0.4047], ["Ca", 0.1308, 0.693, 0.4807], ["O", 0.1345, 0.8587, 0.3544], ["Ca", 0.7161, 0.1631, 0.8691], ["Ca", 0.7468, 0.0641, 0.7528], ["Ca", 0.4367, 0.6297, 0.2887], ["Ca", 0.2381, 0.7364, 0.3555], ["O", 0.5968, 0.5944, 0.6609], ["O", 0.1221, 0.1446, 0.6477], ["O", 0.0299, 0.2343, 0.3373], ["Ca", 0.7251, 0.2411, 0.2822], ["O", 0.9768, 0.5545, 0.5454], ["O", 0.107, 0.4124, 0.6395], ["O", 0.8728, 0.7088, 0.6606], ["Ca", 0.5519, 0.6916, 0.5685], ["Si", 0.8984, 0.1715, 0.3737], ["O", 0.7828, 0.8221, 0.4999], ["O", 0.1206, 0.1576, 0.246], ["O", 0.8521, 0.8066, 0.8126], ["O", 0.6792, 0.8476, 0.2855], ["O", 0.4822, 0.0745, 0.2392], ["O", 0.6429, 0.8598, 0.4272], ["O", 0.7496, 0.2413, 0.7067], ["Ca", 0.2055, 0.17, 0.7385], ["O", 0.9269, 0.0732, 0.5237], ["Ca", 0.4801, 0.3045, 0.8301], ["Ca", 0.163, 0.969, 0.5043], ["O", 0.6454, 0.3794, 0.5105], ["O", 0.6275, 0.9734, 0.8255], ["Ca", 0.1791, 0.5355, 0.7139], ["O", 0.4645, 0.7036, 0.7729], ["Ca", 0.9346, 0.9307, 0.6597], ["O", 0.9015, 0.0637, 0.4124], ["Ca", 0.6398, 0.7704, 0.8232], ["O", 0.377, 0.1526, 0.3149], ["Ca", 0.1395, 0.3597, 0.2582], ["Ca", 0.4498, 0.3613, 0.2699], ["O", 0.2679, 0.6065, 0.5051], ["O", 0.7099, 0.4085, 0.769], ["O", 0.9067, 0.1728, 0.8959], ["Si", 0.8694, 0.9238, 0.5486], ["O", 0.309, 0.3818, 0.3298], ["Ca", 0.8965, 0.4084, 0.6449], ["Ca", 0.4327, 0.7584, 0.4573], ["O", 0.8095, 0.2314, 0.5855], ["Ca", 0.1921, 0.593, 0.5898], ["O", 0.0359, 0.9227, 0.7355], ["O", 0.2612, 0.735, 0.86], ["Si", 0.3685, 0.0234, 0.2855], ["O", 0.556, 0.6171, 0.4709], ["O", 0.9532, 0.4755, 0.729], ["Ca", 0.0102, 0.2207, 0.596], ["Si", 0.1409, 0.6355, 0.8163], ["Ca", 0.0136, 0.7039, 0.7261], ["O", 0.6383, 0.1688, 0.4645], ["O", 0.7637, 0.1116, 0.3392], ["O", 0.6231, 0.3357, 0.2341], ["Ca", 0.5347, 0.418, 0.7185], ["O", 0.785, 0.891, 0.7294], ["Ca", 0.346, 0.848, 0.6458], ["Ca", 0.6536, 0.0232, 0.6091], ["Si", 0.643, 0.3107, 0.4555], ["O", 0.3589, 0.4742, 0.2241], ["O", 0.8006, 0.4297, 0.4367], ["Ca", 0.4324, 0.9961, 0.5263], ["O", 0.1839, 0.5625, 0.2967], ["Ca", 0.577, 0.2892, 0.5907], ["O", 0.8376, 0.2718, 0.7994], ["O", 0.2496, 0.2745, 0.8355], ["O", 0.3262, 0.882, 0.4486], ["Si", 0.0734, 0.8568, 0.298], ["Ca", 0.4246, 0.8681, 0.7862], ["Ca", 0.3563, 0.4986, 0.8042], ["O", 0.1786, 0.0839, 0.4258], ["Ca", 0.1797, 0.1563, 0.3364], ["O", 0.9168, 0.2972, 0.244], ["Ca", 0.9864, 0.5226, 0.2679], ["O", 0.4044, 0.6937, 0.6298], ["O", 0.9987, 0.9155, 0.5693], ["O", 0.399, 0.6742, 0.3734], ["O", 0.0891, 0.3513, 0.5214], ["O", 0.5303, 0.948, 0.7058], ["O", 0.9203, 0.2979, 0.4127], ["Ca", 0.7825, 0.5678, 0.8328], ["Ca", 0.5868, 0.899, 0.3481], ["O", 0.565, 0.5303, 0.8229], ["O", 0.9978, 0.6203, 0.8293], ["O", 0.7745, 0.9083, 0.598], ["O", 0.1542, 0.5002, 0.8106], ["Ca", 0.8802, 0.0494, 0.2708], ["O", 0.2288, 0.8546, 0.5627], ["Si", 0.8138, 0.3554, 0.7532], ["O", 0.3106, 0.4058, 0.7271], ["Ca", 0.1968, 0.4593, 0.3734], ["Ca", 0.0804, 0.1903, 0.4616], ["Ca", 0.5562, 0.7518, 0.6971], ["O", 0.5223, 0.3057, 0.4215], ["Ca", 0.7708, 0.7201, 0.3079], ["O", 0.3457, 0.4526, 0.5519], ["Ca", 0.3612, 0.0614, 0.4004], ["Ca", 0.4328, 0.3567, 0.4966], ["O", 0.4099, 0.1891, 0.7591], ["O", 0.7272, 0.6255, 0.575], ["O", 0.6576, 0.3323, 0.8802], ["O", 0.5756, 0.5483, 0.3095], ["Ca", 0.0175, 0.7309, 0.5938], ["O", 0.0027, 0.7804, 0.4718], ["O", 0.4266, 0.2733, 0.651], ["O", 0.5628, 0.8991, 0.5317], ["O", 0.7175, 0.449, 0.6459], ["Ca", 0.887, 0.3536, 0.515], ["O", 0.9679, 0.7104, 0.2755], ["Ca", 0.5229, 0.1485, 0.6987], ["Si", 0.6847, 0.7528, 0.448], ["O", 0.2128, 0.9357, 0.2616], ["Si", 0.9101, 0.4347, 0.3938], ["Ca", 0.2715, 0.0905, 0.611], ["H", 0.141, 0.094, 0.2302], ["H", 0.6682, 0.3964, 0.2061], ["H", 0.3844, 0.5097, 0.1902], ["H", 0.5183, 0.1684, 0.2266], ["H", 0.6495, 0.3521, 0.9153], ["H", 0.2246, 0.7612, 0.8879], ["H", 0.2042, 0.1971, 0.8577], ["H", 0.9048, 0.0881, 0.9012]]}, "definitions": "The barrier for holes is the channel's valence edge less the insulator's, and that for electrons is the insulator's conduction edge less the channel's. By our own rule, the glass's valence edge passes over one filled level for every 20 anions, which in oxides usually puts it 0.2 to 0.7 eV under the highest, and with nitrogen can put it further. Its conduction edge passes over up to as many empty levels that are spread over fewer than ten atoms.", "run_times": ["r²SCAN and HSE06 on the channel in our DFT code, 2 runs (3 to 12 atoms): 24 to 45 s each on 16 vCPUs (AMD EPYC, Intel Xeon).", "melt, quench and vibrations of the glass with PET-MAD, 6 runs (110 atoms): 2,308 to 2,383 s each on 4 vCPUs (AMD EPYC).", "r²SCAN relaxation of the glass in our DFT code, 6 runs (110 atoms): 135 to 1,179 s each on 16 vCPUs (AMD EPYC, Intel Xeon).", "levels of the glass in our DFT code, once with HSE06 and twice with dielectric-dependent PBE0, 6 runs (110 atoms): 240 to 661 s each on 16 vCPUs (AMD EPYC).", "melt and quench of the film with PET-MAD, 16 runs (144 atoms): 2,120 to 3,485 s each on 4 vCPUs (AMD EPYC).", "relaxation of the sheet on the film with PET-MAD and D3, 16 runs (180 atoms): 430 to 1,348 s each on 4 vCPUs (AMD EPYC).", "r²SCAN+rVV10 relaxation of the stack in our DFT code, 16 runs (180 atoms): 93 to 253 s each on 16 vCPUs (AMD EPYC, Intel Xeon)."]}